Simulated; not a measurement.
{"formula": "Cu2AuPS4", "space_group": "I-42m", "property": "elastic stiffness", "method": {"name": "r²SCAN, from the stresses under small strains with the atoms relaxed, at 0 K", "program": "dft", "known_error": "In our tests of r²SCAN on semiconductors and insulators without moments, the bulk modulus was typically 6% from the measured one (167 crystals), and the shear modulus 4%, mostly too high (57)."}, "notes": ["The values leave out spin–orbit coupling.", "The remaining notes are on the crystal's structure and ground state.", "r²SCAN puts Cu's and Ag's filled d levels too high, so such a compound's gap is typically 0.6 to 1.1 eV too narrow, and can close."], "caution": "Some of these results are doubtful; see the notes after them.", "values": {"bulk_modulus_GPa": null, "shear_modulus_GPa": null, "young_modulus_GPa": null, "poisson_ratio": null, "elastically_stable": null, "elastic_constants_GPa": null, "density_g_per_cm3": 5.49}, "structure": {"cell": {"a": 5.42, "c": 9.953}, "sites": [["Cu", "4d", 0, 0.5, 0.25], ["Au", "2a", 0, 0, 0], ["P", "2b", 0, 0, 0.5], ["S", "8i", 0.2173, 0.2173, 0.3738]], "relaxed_in": "r²SCAN", "starting_structure": "a calculated one from the Alexandria database"}, "ground_state": {"method": "r²SCAN", "program": "dft", "energy_above_hull_meV_per_atom": 59, "magnetic_order": "none"}, "notes_on_the_results": {"notes": ["A strain of about 1% moves atoms by up to 0.75 Å, and that cell ends about 7 meV per atom below the relaxed crystal. So the crystal is unstable, or only a small barrier keeps it from a lower structure, and there are no reliable elastic constants. Atoms of the site Au move furthest, one of them roughly along b, under the strain ε₂ = +1%, ε₅ = −1.5% (x along a and y in the plane of a and b).", "A linear fit to the stresses all the same gives, in GPa, C₁₁ = 75.5, C₁₂ = 35.7, C₁₃ = 61.7, C₃₃ = 101, C₄₄ = −35.6, C₆₆ = 33.2 (atoms relaxed under strains of about 1%, x along a and y in the plane of a and b). By those the crystal would be mechanically unstable, but such a fit can't show that it is. These numbers may be far off, and don't count as results.", "That fit includes the lower structure's stress, so its numbers aren't this crystal's."]}, "run_times": {"this_property": ["r²SCAN relaxation in a fixed cell for the elastic constants, 2 runs (8 atoms, 147 k-points): 23 s (10 steps) and 28 s (9 steps) on 16 vCPUs (Intel Xeon).", "r²SCAN relaxation in a fixed cell for the elastic constants, 2 runs (8 atoms, 147 k-points): 42 s (6 steps) and 57 s (7 steps) on 4 vCPUs (Intel Xeon).", "Together these used 20 vCPU-minutes."]}}